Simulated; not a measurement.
{"formula": "CeAlGeO", "space_group": "P4/nmm", "property": "magnetic ground state among collinear orders", "method": {"name": "r²SCAN", "program": "dft", "known_error": "On compounds of Ce, Yb and the actinides in our tests, it told rightly whether a magnet has a net moment or is an antiferromagnet in 29 of 41, and gave moments to 30 of 43 that have no magnetic order. Its competing phases and elements may have used any of our builds. Put on one zero, their energies agreed within 0.13 meV per atom in nine of ten, but about one magnetic run in fifty ended in another state."}, "notes": ["The moments are spins alone, and a site's is that within a sphere whose radius is about 0.4 of its atom's shortest bond.", "The polarisation is averaged over about 0.1 eV.", "r²SCAN leaves the 4f electron of trivalent Ce at the Fermi level, which can make an insulator a metal. A partly filled 4f shell has several states in r²SCAN, and a calculation can end in one that is up to 0.1 eV per atom above the lowest.", "r²SCAN can give a metal moments that are too large, or that the real one lacks, and can choose the wrong order.", "The moment on Ce is the spin alone, without the orbital moment, which opposes the spin and is usually larger."], "caution": "Some of these results are doubtful; see the notes after them.", "values": {"magnetic_order": "ferromagnetic", "kind_of_order_is_decided_in_this_method": false, "net_moment_μB_per_formula_unit": 0.95, "magnetisation_T": 0.15, "site_moments_μB": {"Ce": 0.87}, "spin_polarisation_at_fermi_level_percent": 77, "list_of_orders_from_another_structure_or_filling": [{"order": "spins opposed in half of the Ce–Ce pairs at 3.74 Å, half at 4.06 Å and half at 7.25 Å", "energy_meV_per_magnetic_atom": -47}, {"order": "spins opposed in 1/4 of the Ce–Ce pairs at 3.74 Å, half at 4.06 Å and 1/4 at 7.25 Å", "energy_meV_per_magnetic_atom": -47}, {"order": "spins opposed in none of the Ce–Ce pairs at 3.74 Å, none at 4.06 Å and all at 7.25 Å", "energy_meV_per_magnetic_atom": -1.6}, {"order": "parallel spins", "energy_meV_per_magnetic_atom": 0}, {"order": "spins opposed in all of the Ce–Ce pairs at 3.74 Å, none at 4.06 Å and all at 7.25 Å", "energy_meV_per_magnetic_atom": 1.1}]}, "structure": {"origin_choice": 2, "cell": {"a": 4.067, "c": 9.115}, "sites": [["Ce", "2c", 0.25, 0.25, 0.3692], ["Al", "2a", 0.75, 0.25, 0], ["Ge", "2c", 0.25, 0.25, 0.8271], ["O", "2b", 0.75, 0.25, 0.5]], "relaxed_in": "r²SCAN", "starting_structure": "a calculated one from the Alexandria database"}, "ground_state": {"method": "r²SCAN", "program": "dft", "energy_above_hull_meV_per_atom": 52}, "notes_on_the_results": {"notes": ["By their coarse meshes of k-points, the list's energies can be several meV off.", "The magnetic order is undecided, since the lowest states are too close to rank with confidence. One of them has opposed spins and no net moment, and the values are for another.", "This is the lowest state found from eight collinear starts. The list's distances and energies, per Ce, are from rougher runs with fewer k-points, on the structure to which parallel spins first relaxed. With the two compared states relaxed and with the full k-points, the best other state (spins opposed in all of the pairs at 3.74 Å, none at 4.06 Å and all at 7.25 Å) lies 2.3 meV per Ce higher. The list leaves out further states, from +5.5 up.", "Parallel spins gain 56 meV per Ce by a distortion that changes the crystal's symmetry, to which an opposed order led, and the comparison allows for that. Much of that gain may come from another filling of the f orbitals, and not from the atoms' moves.", "A distortion to a lower symmetry shifts atoms by up to 0.02 Å, which is averaged out in the structure that is given. Before that averaging, Ce has 4 O (1 at 2.33, 2 at 2.36 and 1 at 2.37 Å).", "The list is from before parallel spins gained 56 meV per Ce, so its differences hold much of that gain, and aren't couplings of the spins."]}}